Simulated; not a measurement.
{"formula": "Sr10Cu5WMo4O30", "space_group": "C2/m", "property": "electric field gradients and quadrupole couplings", "method": {"name": "r²SCAN+U (U = 3 eV on Cu, 3 eV on W and 2.7 eV on Mo)", "program": "dft", "known_error": "In our tests on 74 crystals, none a known magnet or with a U, 83 quadrupole couplings lay typically 10% from the measured ones, but small ones can be far off, and in four salts with nearly degenerate d orbitals Fe's Mössbauer splittings were mostly 1.6 to 3 times too large."}, "notes": ["The gradients are for atoms at rest. Vzz is the tensor's principal value of largest size. A coupling is the size of eQVzz/h, for the isotope's tabulated quadrupole moment Q (Stone, IAEA, INDC(NDS)-0833, 2021). A site's number counts its element's sites in the structure's order.", "Spin–orbit coupling is left out, which can move the gradients at and beside W. In our tests it moved some heavy elements' by next to nothing, and Bi's in Bi₂Se₃ by over half.", "We haven't compared a gradient at W with measurement, so the known error doesn't cover it.", "The gradients are those of the magnetic state, whose order, uneven filling of the orbitals or slight distortion can give a site a gradient or an asymmetry that the structure's symmetry forbids. Where it makes a site's atoms differ, the largest is given. An NQR line leaves out the hyperfine field of that order, which would split it.", "The remaining notes are on the crystal's structure and ground state.", "In our tests on ten oxides and oxychlorides of divalent Cu, the gap in r²SCAN with a U missed measured ones by 0.4 eV on average, and was from 1.0 too narrow to 0.4 too wide.", "r²SCAN+U can choose the wrong magnetic order, or give one to a crystal that really has none."], "caution": "The crystal's structure or ground state is in some doubt; see the notes after the results.", "structure": {"cell": {"a": 7.639, "b": 8.478, "c": 19.473, "beta": 101.31}, "sites": [["Sr", "4g", 0, 0.2499, 0], ["Sr", "8j", 0.0999, 0.2499, 0.1998], ["Sr", "8j", 0.1997, 0.2499, 0.3994], ["Cu", "2c", 0, 0, 0.5], ["Cu", "4i", 0.2, 0, 0.9001], ["Cu", "4i", 0.3999, 0, 0.2998], ["W", "2d", 0, 0.5, 0.5], ["Mo", "4i", 0.1002, 0, 0.7002], ["Mo", "4i", 0.3, 0, 0.0999], ["O", "4h", 0, 0.274, 0.5], ["O", "4i", 0.0446, 0, 0.0813], ["O", "4i", 0.0973, 0, 0.6018], ["O", "4i", 0.1029, 0, 0.7986], ["O", "4i", 0.1553, 0, 0.3183], ["O", "4i", 0.2443, 0, 0.4811], ["O", "4i", 0.2973, 0, 0.0015], ["O", "4i", 0.3027, 0, 0.1983], ["O", "4i", 0.3556, 0, 0.7188], ["O", "4i", 0.4447, 0, 0.8815], ["O", "4i", 0.4977, 0, 0.4014], ["O", "8j", 0.1001, 0.2258, 0.7002], ["O", "8j", 0.2001, 0.2743, 0.9001]], "relaxed_in": "r²SCAN+U (U = 3 eV on Cu, 3 eV on W and 2.7 eV on Mo)", "starting_structure": "a calculated one from the Materials Project"}, "values": {"sites": {"Sr1": {"Vzz_1e21_V_per_m2": -3.54, "asymmetry": 0.01, "isotope": "87Sr", "quadrupole_coupling_size_MHz": 26.1, "highest_NQR_line_MHz": 4.35}, "Sr2": {"Vzz_1e21_V_per_m2": -3.55, "asymmetry": 0.02, "isotope": "87Sr", "quadrupole_coupling_size_MHz": 26.2, "highest_NQR_line_MHz": 4.36}, "Sr3": {"Vzz_1e21_V_per_m2": -3.55, "asymmetry": 0.02, "isotope": "87Sr", "quadrupole_coupling_size_MHz": 26.2, "highest_NQR_line_MHz": 4.36}, "Cu1": {"Vzz_1e21_V_per_m2": -20.3, "asymmetry": 0.03, "Vzz_axis": "along b", "isotope": "63Cu", "quadrupole_coupling_size_MHz": 108, "highest_NQR_line_MHz": 53.9}, "Cu2": {"Vzz_1e21_V_per_m2": -19.7, "asymmetry": 0.01, "Vzz_axis": "along b", "isotope": "63Cu", "quadrupole_coupling_size_MHz": 105, "highest_NQR_line_MHz": 52.4}, "Cu3": {"Vzz_1e21_V_per_m2": -19.8, "asymmetry": 0.0, "Vzz_axis": "along b", "isotope": "63Cu", "quadrupole_coupling_size_MHz": 105, "highest_NQR_line_MHz": 52.7}, "W": {"Vzz_1e21_V_per_m2": -6.83, "asymmetry": 0.19}, "Mo1": {"Vzz_1e21_V_per_m2": -2.51, "asymmetry": 0.19, "isotope": "95Mo", "quadrupole_coupling_size_MHz": 1.34, "highest_NQR_line_MHz": 0.398}, "Mo2": {"Vzz_1e21_V_per_m2": -2.6, "asymmetry": 0.17, "isotope": "95Mo", "quadrupole_coupling_size_MHz": 1.38, "highest_NQR_line_MHz": 0.412}, "O1": {"Vzz_1e21_V_per_m2": 0.76, "asymmetry": 0.14, "isotope": "17O", "quadrupole_coupling_size_MHz": 0.472, "highest_NQR_line_MHz": 0.141}, "O2": {"Vzz_1e21_V_per_m2": 4.56, "asymmetry": 0.28, "isotope": "17O", "quadrupole_coupling_size_MHz": 2.83, "highest_NQR_line_MHz": 0.835}, "O3": {"Vzz_1e21_V_per_m2": 4.47, "asymmetry": 0.29, "isotope": "17O", "quadrupole_coupling_size_MHz": 2.76, "highest_NQR_line_MHz": 0.816}, "O4": {"Vzz_1e21_V_per_m2": 4.58, "asymmetry": 0.28, "isotope": "17O", "quadrupole_coupling_size_MHz": 2.84, "highest_NQR_line_MHz": 0.838}, "O5": {"Vzz_1e21_V_per_m2": 4.57, "asymmetry": 0.3, "isotope": "17O", "quadrupole_coupling_size_MHz": 2.83, "highest_NQR_line_MHz": 0.835}, "O6": {"Vzz_1e21_V_per_m2": 4.67, "asymmetry": 0.24, "isotope": "17O", "quadrupole_coupling_size_MHz": 2.89, "highest_NQR_line_MHz": 0.858}, "O7": {"Vzz_1e21_V_per_m2": 4.57, "asymmetry": 0.27, "isotope": "17O", "quadrupole_coupling_size_MHz": 2.83, "highest_NQR_line_MHz": 0.837}, "O8": {"Vzz_1e21_V_per_m2": 4.59, "asymmetry": 0.28, "isotope": "17O", "quadrupole_coupling_size_MHz": 2.84, "highest_NQR_line_MHz": 0.84}, "O9": {"Vzz_1e21_V_per_m2": 4.55, "asymmetry": 0.3, "isotope": "17O", "quadrupole_coupling_size_MHz": 2.82, "highest_NQR_line_MHz": 0.832}, "O10": {"Vzz_1e21_V_per_m2": 4.55, "asymmetry": 0.28, "isotope": "17O", "quadrupole_coupling_size_MHz": 2.82, "highest_NQR_line_MHz": 0.832}, "O11": {"Vzz_1e21_V_per_m2": 4.71, "asymmetry": 0.26, "isotope": "17O", "quadrupole_coupling_size_MHz": 2.92, "highest_NQR_line_MHz": 0.864}, "O12": {"Vzz_1e21_V_per_m2": 0.74, "asymmetry": 0.07, "isotope": "17O", "quadrupole_coupling_size_MHz": 0.455, "highest_NQR_line_MHz": 0.136}, "O13": {"Vzz_1e21_V_per_m2": 0.73, "asymmetry": 0.02, "isotope": "17O", "quadrupole_coupling_size_MHz": 0.451, "highest_NQR_line_MHz": 0.135}}}, "ground_state": {"method": "r²SCAN+U", "program": "dft", "energy_above_hull_meV_per_atom": 31, "magnetic_order": "antiferromagnetic"}, "notes_on_the_results": {"notes": ["By Löwdin's projections, Cu1's d orbitals hold 9.24 electrons, and dxy + dx²−y² − (dxz + dyz)/2 − dz² is −0.69, with z along the axis of Vzz; Cu2's d orbitals hold 9.24 electrons, and dxy + dx²−y² − (dxz + dyz)/2 − dz² is −0.68, with z along the axis of Vzz; Cu3's d orbitals hold 9.24 electrons, and dxy + dx²−y² − (dxz + dyz)/2 − dz² is −0.68, with z along the axis of Vzz. These counts move charge from anions to cations, so they compare only between sites with like neighbours, and to about 0.03 electron. A positive imbalance makes Vzz more positive, but uneven p orbitals, which aren't counted, often outweigh it.", "The remaining notes are on the crystal's structure and ground state.", "The electrons with a U may settle in several states, and this is the lowest that a search found in this cell."]}, "run_times": {"this_property": ["r²SCAN+U single point with electric field gradients (100 atoms, 36 k-points, spin-polarised): 7.2 min on 16 vCPUs (AMD EPYC).", "r²SCAN+U single point (100 atoms, 36 k-points, spin-polarised): 6.1 min on 32 vCPUs (Intel Xeon).", "Together these used 5.1 vCPU-hours."]}}